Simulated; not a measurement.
{"series": "The resistivity of foreign atoms on the Al site 2b of Al3V", "what_changes": "the foreign element", "about": "These values are gathered from the members' own records, and the series may have further members that aren't given here. A pair of members is compared in the methods that have both. The methods disagree on it if two put it in opposite orders, each by more than any stated margin, and it's otherwise too close to tell if one is within that margin. Signs are counted likewise. A percentage is null where the mean size is within the margin. Agreement between methods doesn't show that they're right.", "quantities": [{"quantity": "the added resistivity in the dilute limit, in µΩ·cm per at.%, as a mean over directions", "methods_and_checks": ["The cold residual resistivity of a lone relaxed defect, by plane-wave PAW DFT, with no spin–orbit coupling. This method passed its lab check on elemental metals. The main method differed from the measured residual resistivities of 67 solutes and vacancies, in 12 elemental metals, by 30% on average, where our limit for passing is 35%. The 6 vacancies were off by a factor of 1.6 on average (5 too high), and the 12 solutes in cobalt by a factor of 1.6 on average (11 too low). The worst was a magnetic solute, too low by a factor of 4.9 in r²SCAN, but within a quarter in three other functionals. The main method differed from 6 less certain values, among them Ru's only two, by a factor of 2.3 on average. We found no measurement for Rh, Ir or a compound."], "members": [{"member": "C bound to a vacancy on the Al site 2b", "note": "Its final runs have a smearing of 0.03 eV, in place of our usual 0.1, unless this note says otherwise. Defects add very much in this crystal, as they do in semimetals. The value is only the slope at vanishing concentration, with the pure, cold crystal's Fermi level. A whole at.% would shift and blur the bands, and may add far less, as it may at room temperature. In LAK the sum over the host's states may be over 5% off, by the program's own estimate.", "r²SCAN": 90.5, "PBEsol": 61.2, "RPBE": 72.0, "LAK": 96.7}, {"member": "N bound to a vacancy on the Al site 2b", "note": "Its final runs have a smearing of 0.03 eV, in place of our usual 0.1, unless this note says otherwise. Defects add very much in this crystal, as they do in semimetals. The value is only the slope at vanishing concentration, with the pure, cold crystal's Fermi level. A whole at.% would shift and blur the bands, and may add far less, as it may at room temperature. The small cell's value is 31% lower, so the large one's may not have converged. In LAK the sum over the host's states may be over 5% off, by the program's own estimate.", "r²SCAN": 72.6, "PBEsol": 58.5, "RPBE": 70.4, "LAK": 75.1}, {"member": "O bound to a vacancy on the Al site 2b", "note": "Its final runs have a smearing of 0.03 eV, in place of our usual 0.1, unless this note says otherwise. Defects add very much in this crystal, as they do in semimetals. The value is only the slope at vanishing concentration, with the pure, cold crystal's Fermi level. A whole at.% would shift and blur the bands, and may add far less, as it may at room temperature. It has a moment only in r²SCAN, and r²SCAN tends to overstate metals' moments.", "r²SCAN": 390.0, "PBEsol": 375.0, "RPBE": 396.0}, {"member": "Cl", "r²SCAN": 347.0, "PBEsol": 376.0, "RPBE": 425.0}], "agreement": {"margin": 0.1, "PBEsol against r²SCAN": {"on_each_member's_sign": {"agree": 4, "disagree": 0}, "on_each_pair's_order": {"agree": 5, "disagree": 1}, "mean_difference": -7.35, "mean_absolute_difference_as_percent_of_the_mean_size": 9.7, "mean_absolute_difference_in_changes_between_members_as_percent_of_their_mean_size": 14.5}, "RPBE against r²SCAN": {"on_each_member's_sign": {"agree": 4, "disagree": 0}, "on_each_pair's_order": {"agree": 5, "disagree": 1}, "mean_difference": 15.8, "mean_absolute_difference_as_percent_of_the_mean_size": 11.6, "mean_absolute_difference_in_changes_between_members_as_percent_of_their_mean_size": 24.6}, "LAK against r²SCAN": {"on_each_member's_sign": {"agree": 2, "disagree": 0}, "on_each_pair's_order": {"agree": 1, "disagree": 0}, "mean_difference": 4.35, "mean_absolute_difference_as_percent_of_the_mean_size": 5.3, "mean_absolute_difference_in_changes_between_members_as_percent_of_their_mean_size": 20.7}}}]}